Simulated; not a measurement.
{"formula": "Lu2Hf2O7", "space_group": "C2/m", "property": "refractive index and optical absorption", "method": {"name": "r²SCAN by independent particles, moved to HSE06's gap, without excitons, local fields, phonons or spin–orbit coupling", "program": "dft", "known_error": "In our tests on 54 crystals with direct gaps over 1.2 eV, it missed the refractive index measured below the gap by 3% on average, while Abbe numbers were about a quarter too high, and absorption near the edge was often only half the measured."}, "notes": ["r²SCAN puts lutetium's filled 4f level too high, so it may form the valence top here or mix into it, where a real crystal's doesn't.", "The remaining notes are on the crystal's structure and ground state.", "The gap in r²SCAN is typically 20 to 30% too narrow, by our tests.", "With spin–orbit coupling a gap in r²SCAN is usually too narrow, so it needn't be nearer the real one than the gap without."], "caution": "The crystal's structure or ground state is in some doubt; see the notes after the results.", "structure": {"cell": {"a": 6.805, "b": 9.298, "c": 5.509, "beta": 100.06}, "sites": [["Lu", "4g", 0, 0.31, 0], ["Hf", "4i", 0.2572, 0, 0.3985], ["O", "2c", 0, 0, 0.5], ["O", "4i", 0.4415, 0, 0.733], ["O", "8j", 0.2315, 0.1759, 0.1989]], "relaxed_in": "r²SCAN", "starting_structure": "a calculated one from the Alexandria database"}, "values": {"refractive_index_at_long_wavelengths": 1.85, "electronic_permittivity": 3.42, "refractive_index_at_589_nm": 1.87, "refractive_index_at_589_nm_by_polarisation": {"nearly perpendicular to the ab plane": 1.86, "along b": 1.87, "at 3° from a": 1.89}, "birefringence_at_long_wavelengths": 0.031, "birefringence_at_589_nm": 0.032, "abbe_number": 49, "onset_of_direct_absorption_at_1_per_μm_eV": 6.14, "onset_above_band_gap_eV": 0.37, "onset_of_direct_absorption_at_10_per_μm_eV": 7.1, "direct_absorption_at_589_nm_per_μm": 0, "efficiency_of_an_ideal_solar_cell_0.5_μm_thick_by_direct_absorption_percent": 0.0}, "ground_state": {"method": "r²SCAN", "program": "dft", "energy_above_hull_meV_per_atom": 129, "magnetic_order": "none"}, "notes_on_the_results": {"notes": ["Every transition is moved up by 1.12 eV, which makes the least direct gap 5.98 eV, as in HSE06. The band gap in HSE06 is 5.76 eV, and without phonons nothing is absorbed between the two.", "The transition across r²SCAN's least direct gap, at Γ, is allowed: its Kane energy 2|p|²/m is 1.11 eV, as a mean over polarisations.", "Some polarisation reaches 1 per μm at 6.00 eV, and at 6.79 eV all of them do, a spread of 0.78 eV. The first polarisation lies at 25° from a and the last at 38° from c, 87° apart.", "Up to 13 eV, the mean ε₂, smoothed, has a peak of 5.2 at 9.6 eV.", "The onsets share the error of HSE06's gap. In our tests on crystals other than halides to which it gave 4 to 6 eV, HSE06 missed 14 measured band gaps by 0.4 eV on average, nearly always too narrow, and 28 edges of absorption by as much, either way.", "The remaining notes are on the crystal's structure and ground state.", "Another structure of this formula, one built by analogy in space group Fd-3m, lies 42 meV per atom below the crystal."]}, "run_times": {"this_property": ["HSE06 single point with band energies (11 atoms, 36 k-points, bands at 6 k-points): 12 s on 16 vCPUs (AMD EPYC).", "r²SCAN single point with independent-particle optics, 2 runs (11 atoms, 96 k-points): 24 s (1 k-point for the optics, 43 empty bands) and 5.6 min (56 empty bands) on 4 vCPUs (Intel Xeon).", "Together these used 27 vCPU-minutes."]}}